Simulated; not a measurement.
{"material": "amorphous Zr₇₅Ba₂₅ oxynitride with 13% N", "nominal_atomic_percent": {"Ba": 9.46, "N": 8.08, "O": 54.09, "Zr": 28.37}, "how_its_cells_were_made": "The learned potential PET-MAD-S 1.6 cooled 6 melts of about 99 atoms (starting temperature 4200 to 4500 K) at 91 to 99 K/ps, with its pressure corrected to DFT's, to 45% of their starting temperature, and then to 300 K in a few ps. VASP, in r²SCAN+rVV10 without spin, then relaxed each glass's atoms and volume at 0 K. Springs kept the hot anions from pairing. So fast a quench leaves more disorder than a real glass has, and the composition may really crystallise or unmix.", "cell": "Number 5 of 6. One cell's values scatter about the glass's.", "atoms_in_the_cell": {"Ba": 10, "N": 8, "O": 54, "Zr": 28}, "structure": {"method": "A learned potential's quench, last relaxed in r²SCAN+rVV10 by our DFT code.", "cubic_cell_side_angstrom": 11.615, "positions_angstrom": {"Ba": [[9.38, 8.7, 6.09], [1.75, 8.58, 5.53], [5.69, 7.2, 0.42], [0.21, 0.4, 5.45], [2.15, 6.45, 1.46], [9.06, 0.09, 11.37], [2.14, 2.15, 8.94], [10.77, 8.85, 1.9], [10.24, 5.02, 10.75], [5.33, 7.53, 7.13]], "N": [[3.3, 4.89, 4.6], [6.45, 0.82, 11.57], [5.62, 2.74, 1.91], [7.59, 1.01, 4.12], [6.4, 3.62, 8.31], [3.91, 3.72, 7.38], [3.91, 10.73, 0.35], [4.94, 11.22, 3.29]], "O": [[2.76, 5.02, 9.52], [7.87, 10.89, 1.93], [6.42, 10.05, 7.3], [2.12, 1.97, 4.82], [7.41, 9.97, 4.72], [4.39, 8.49, 2.6], [9.31, 4.55, 1.52], [10.28, 2.58, 6.21], [6.64, 3.98, 5.0], [2.4, 2.02, 0.01], [0.85, 2.09, 2.35], [7.34, 3.9, 10.94], [4.35, 9.58, 5.68], [1.0, 11.21, 10.61], [11.33, 0.79, 8.36], [5.5, 0.53, 8.99], [0.01, 9.8, 6.94], [7.63, 6.1, 6.54], [3.21, 7.67, 10.82], [0.66, 4.48, 5.18], [2.86, 0.03, 6.76], [9.19, 7.06, 3.81], [8.87, 6.72, 9.16], [9.04, 7.74, 0.25], [0.13, 4.59, 2.64], [0.83, 4.25, 7.8], [0.64, 6.44, 10.89], [2.68, 6.77, 7.31], [10.13, 1.87, 3.77], [10.78, 11.61, 1.64], [9.45, 4.06, 8.25], [10.99, 2.35, 0.11], [0.57, 7.34, 3.46], [8.48, 2.09, 1.74], [1.76, 9.24, 1.15], [9.87, 9.77, 9.6], [9.11, 11.44, 6.88], [9.32, 4.56, 4.62], [10.88, 6.44, 6.08], [4.57, 2.75, 10.19], [6.03, 6.19, 9.24], [4.66, 2.36, 4.54], [2.27, 10.9, 3.84], [7.71, 1.98, 6.65], [3.95, 10.0, 9.29], [8.47, 1.56, 9.48], [10.26, 10.24, 4.13], [6.61, 5.25, 2.66], [3.15, 3.96, 2.18], [6.77, 9.28, 10.63], [5.35, 0.76, 6.31], [4.57, 4.96, 11.59], [6.19, 7.38, 4.62], [1.3, 8.86, 9.26]], "Zr": [[5.62, 9.29, 4.16], [4.07, 3.09, 0.56], [1.75, 3.56, 3.67], [3.34, 10.16, 2.24], [6.58, 2.11, 9.92], [4.71, 4.6, 9.37], [8.54, 8.37, 10.18], [10.83, 4.52, 6.77], [5.59, 2.88, 6.52], [10.93, 5.95, 4.06], [7.28, 11.52, 6.03], [8.55, 2.67, 4.91], [5.48, 10.87, 10.67], [9.27, 11.61, 3.17], [6.4, 0.74, 2.28], [2.5, 4.9, 6.52], [11.6, 10.37, 8.8], [4.57, 10.88, 7.59], [1.95, 6.83, 9.51], [0.77, 1.04, 0.64], [7.69, 5.22, 8.32], [4.92, 4.06, 3.55], [3.61, 0.57, 4.85], [7.6, 5.95, 4.42], [9.52, 1.58, 7.84], [10.48, 2.95, 2.04], [2.46, 9.67, 10.87], [7.43, 3.77, 1.28]]}}, "density": {"method": "The volume that VASP's r²SCAN+rVV10 gave after the learned potential's quench.", "known_error": "It was 4% from the measured density (root mean square) in 45 oxide glasses and dense films.", "g_per_cm3": 5.2}, "thermal_conductivity": {"method": "Calculated by the harmonic theory of Allen and Feldman, in r²SCAN+rVV10 without spin, by our plane-wave PAW DFT code. That relaxed the cell's atoms again at its volume, to 0.003 eV/Å, and found its force constants by perturbation theory, at 500 eV and Γ. They were interpolated to 4×4×4 wavevectors, with the long-ranged forces of the Born charges. A mode's diffusivity sums its couplings to the others by the heat flux, and we gave that sum's delta function a Gaussian's standard deviation of 0.99 meV, which is four spacings of the lower half of the modes. The modes have Bose–Einstein statistics, and the structure is frozen at every temperature. Anharmonicity, the long free paths of sound waves, any electrons' heat and a film's interfaces are left out.", "known_error": "It usually reads low, and it failed its check on films. For about 55 bulk oxide glasses at room temperature, it gave a median 0.8 of the measured value, and 0.65 to 1.1 for eight in ten. About a quarter of those were measured as diffusivities, which we multiplied by our own heat capacities. For 19 oxide and nitride films the median was 0.8 too, but that range was 0.5 to 1.6, and it predicted the changes between one laboratory's films no better than assuming none. In–Zn and In–Ga–Zn oxides read 0.45 to 0.75, and no oxide of Hf or Zr could be checked. Other temperatures are nearly unchecked, and the cold values can be much lower still, as Si₃N₄'s was at 100 K.", "at_300_k_w_per_m_k": 0.69, "along_x_y_and_z_at_300_k_w_per_m_k": [0.758, 0.612, 0.701], "by_temperature_w_per_m_k": {"100 K": 0.375, "150 K": 0.501, "200 K": 0.588, "250 K": 0.648, "300 K": 0.69, "400 K": 0.741, "500 K": 0.769, "600 K": 0.786}}, "dielectric_response": {"method": "Perturbation theory in r²SCAN+rVV10 by our DFT code, on a shifted 2×2×2 mesh, with the ions' part from the harmonic modes at Γ. One soft mode can dominate that part in a cell.", "known_error": "These weren't themselves checked against measurements. In 356 oxide cells both constants were a median 2% above those of a method in VASP, whose static constant erred by about 25% against measured oxides. That one was 1.6 to 1.8 times too high for five of nine films with much La or Zr, and only 0.4 to 0.6 of the four highest measured constants, those of Nb₂O₅, SrTa₂O₆, LaLuO₃ and a bismuth borate.", "electronic_dielectric_constant": 4.35, "static_dielectric_constant": 18.5, "mean_born_charges_e": {"Ba": 2.84, "N": -3.16, "O": -2.49, "Zr": 4.69}}, "run_times": ["r²SCAN+rVV10 relaxation, perturbation theory with a field and Allen–Feldman sums in our DFT code (100 atoms): 711 s on 16 vCPUs (AMD EPYC)."]}